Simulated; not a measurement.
{"material": "amorphous SiO₂/largely crystalline HfO₂ with an oxide layer of 50% Gd and 50% Sc, at 3.6×10¹⁴ cations/cm²", "family": "thinner and thicker dipole layers between amorphous silica and largely crystalline hafnia", "design": {"dopant": "Gd", "codopant": "Sc", "share": 50, "cations": 4}, "added_cations_1e14_per_cm2": {"Gd": 1.81, "Sc": 1.81}, "method": "Learned potentials made this structure. NEP89 quenched the two films, and PET-MAD relaxed them, and then, with every mass set to 25 u, melted the middle of the stack at 5000 K, held it at 3200 K for 4.5 ps, cooled it to 1400 K in 9 ps and then to 100 K, and relaxed it. r²SCAN in VASP at 420 eV (PAW, Γ point, dipole correction) then relaxed it for up to 12 steps, towards 0.12 eV/Å. Atoms tagged 0 stayed where the potentials put them, and those tagged 2 moved as one body. A threshold shift is the vacuum step of a blank, which is the same stack with a layer of HfO₂, less this stack's. The learned potential is poor for open 4f shells, so it melted Y in place of Gd, and only the DFT relaxation tells the two apart. There Gd is trivalent, with its 4f electrons held in the core, so their levels are left out of the gap. Our DFT code has no PAW file of Eu, Gd or Yb with 4f in the core, so VASP calculated these cells. The undoped ones are our DFT code's. The blank's layer has as many cations as this one. What HSE06 adds to the blank is taken from a blank with eight. No cell was tested for whether bonds still join the silica to the hafnia.", "check_against_measurements": "At this dose the method failed its check. With La, Al and Y, mean shifts from the blank were 0.165 V off, where predicting no shift gives 0.166, though the three came out in the measured order. From the stack with no layer, which wasn't the check's zero, they were 0.05 V off. The measured values were interpolated or scaled from other doses, and the other elements and quantities are unchecked at this one. Measured with Gd alone, in other stacks: about −0.35 V from a cap of unknown dose, though +0.11 V without the gate's silicon overlayer (Caraveo-Frescas et al., Applied Physics Letters, 2012). Measured with Sc alone, in other stacks: −0.05 V for a whole film of its oxide, with fixed charge taken out (Adachi et al., ECS Transactions 11(4), 157, 2007).", "limits": "There is no silicon channel, gate metal or fixed charge, and the layer was put at the interface by hand. The potentials have no explicit long-range electrostatics. PET-MAD's energies favour large dipoles more than r²SCAN's do, so it probably exaggerates differences between layers. The slab's free faces can set its gap. The melt's height is fixed by an assumed volume for each oxide, which the added thickness mostly repeats.", "note": "This is one small glass. Its step scatters from glass to glass by 0.6 to 1.2 V, depending on the layer, so only the mean of many is a prediction. A state's shares are of its weight inside VASP's PAW spheres, and another division would give other shares.", "zero_of_the_shifts": "The blank only adds HfO₂ to HfO₂, which should shift nothing, yet its vacuum step lies 0.21 ± 0.05 V from that of the stack with no layer, for an unknown cause. So the zero of these shifts is unsure by about that much, and those from the blank were mostly more negative than the measured ones. This layer's mean shift is negative from the blank and positive from the stack with no layer, so the calculation doesn't show which way it moves a threshold.", "threshold_shift_of_all_cells_V": {"mean": -0.132, "standard_error": 0.083, "cells": 128, "mean_from_the_stack_with_no_layer": 0.081}, "r2SCAN": {"vacuum_step_hafnia_less_silica_eV": -0.268, "slab_gap_eV": 4.184, "highest_filled_state_shares": {"O": 0.93, "Si": 0.0, "Hf": 0.07, "Sc": 0.0, "Gd": 0.0}, "lowest_empty_state_shares": {"O": 0.06, "Si": 0.0, "Hf": 0.24, "Sc": 0.66, "Gd": 0.03}, "threshold_shift_V": -0.655, "largest_force_left_eV_per_angstrom": 0.344, "dopants": {"Gd": {"effective_coordination_number": 5.68, "oxygen_bond_angstrom": 2.334, "share_of_its_oxygens_on_Si": 0.5, "share_of_its_oxygens_on_Hf": 0.67}, "Sc": {"effective_coordination_number": 4.45, "oxygen_bond_angstrom": 2.078, "share_of_its_oxygens_on_Si": 0.4, "share_of_its_oxygens_on_Hf": 0.8}}, "Si_O_Si_bridges": 43, "oxygens_on_one_Si": 10, "O_O_bonds": 0}, "structure_from_the_learned_potentials": {"cell_angstrom": [10.5, 10.5, 28.0], "elements": "O O Si Si Si O O O Si O O Si O O Si O Si O Si Si O O O O O Si O Si O O O O Si O Si Si O O Si O O O O Si O O O O O O Si O O Si O O O O O O Si O Si O Si Si O O O Si Si O O O O O O O Hf O O Hf O Hf O Hf Hf O Hf O Hf Hf O O Hf O O O Hf O O O O O O Hf O O Hf O O Hf O O Hf O Hf O Hf O Hf Hf Hf O Hf O Hf O O O Hf O O O O O O O O O Hf O O Hf O Sc O O O Gd Sc Gd O O", "tags": "1110001110011001101110100001111000000010001001111010111100111110101110002211112111212211122112112221222112211121111121111221221112121211221111121111111111", "positions_angstrom": [[4.812, 9.154, 10.779], [9.495, 0.517, 10.842], [1.108, 6.746, 11.069], [5.177, 0.056, 6.94], [10.236, 8.836, 7.326], [8.065, 0.122, 8.64], [4.437, 3.994, 15.163], [2.165, 4.99, 14.419], [6.552, 0.85, 12.873], [1.141, 4.42, 7.72], [4.697, 5.555, 5.76], [1.644, 1.468, 12.337], [8.134, 1.248, 12.966], [2.021, 5.082, 5.355], [1.091, 3.98, 6.154], [1.876, 3.056, 12.723], [10.094, 8.441, 14.139], [6.965, 6.523, 6.903], [9.009, 9.954, 9.74], [4.704, 5.405, 9.378], [1.166, 6.376, 9.493], [5.476, 10.496, 8.503], [8.2, 6.655, 9.346], [4.266, 1.364, 6.541], [8.49, 2.088, 6.911], [3.159, 6.142, 5.886], [2.283, 10.496, 5.57], [5.22, 0.112, 10.137], [0.216, 1.162, 13.116], [1.518, 1.081, 10.763], [4.324, 7.03, 9.455], [9.384, 10.019, 6.53], [2.674, 8.983, 6.084], [4.204, 9.258, 6.661], [2.622, 1.268, 6.554], [8.585, 3.684, 6.567], [8.774, 4.814, 7.747], [2.877, 6.382, 7.473], [2.526, 0.518, 9.608], [6.706, 0.15, 6.334], [2.934, 7.616, 5.202], [1.292, 8.655, 6.915], [2.484, 7.668, 11.343], [8.154, 0.487, 7.061], [1.854, 2.555, 5.975], [8.135, 8.882, 10.568], [3.232, 4.693, 9.388], [8.93, 7.286, 14.275], [5.539, 5.164, 10.727], [9.471, 7.399, 7.134], [1.187, 4.468, 13.242], [7.084, 4.106, 5.976], [10.092, 9.352, 15.484], [9.411, 0.42, 12.456], [6.247, 0.697, 11.258], [1.075, 7.9, 13.83], [10.009, 3.853, 5.721], [5.543, 4.683, 8.123], [2.654, 9.38, 9.462], [10.066, 7.214, 11.263], [8.504, 7.328, 10.776], [6.741, 4.484, 12.902], [3.576, 8.258, 10.226], [2.164, 1.002, 8.113], [6.164, 5.754, 12.105], [2.068, 5.464, 8.536], [2.814, 0.753, 13.134], [3.938, 1.106, 10.146], [5.76, 2.081, 13.628], [8.352, 6.4, 7.766], [6.032, 5.204, 6.65], [10.206, 9.215, 8.907], [9.363, 3.234, 21.154], [1.857, 10.095, 20.535], [9.244, 1.966, 19.082], [1.431, 5.488, 12.004], [2.399, 10.225, 16.968], [5.339, 7.075, 17.585], [3.299, 8.495, 20.983], [6.929, 5.837, 15.223], [8.159, 0.63, 16.488], [9.058, 5.416, 15.03], [9.941, 8.579, 22.798], [5.427, 3.362, 19.393], [1.887, 1.5, 22.46], [3.068, 1.459, 20.797], [8.84, 9.126, 17.327], [4.903, 5.376, 19.867], [6.339, 3.902, 14.726], [4.116, 3.277, 20.95], [8.674, 1.316, 20.949], [1.309, 9.813, 18.628], [0.043, 5.749, 16.203], [6.798, 4.651, 21.694], [5.939, 10.261, 19.831], [10.276, 0.099, 17.7], [9.754, 6.929, 20.913], [7.2, 7.642, 22.725], [5.925, 6.515, 21.773], [7.638, 9.32, 18.929], [9.868, 10.07, 20.658], [1.492, 3.451, 20.66], [1.968, 8.547, 22.614], [4.018, 3.503, 17.829], [5.156, 6.648, 13.026], [0.614, 6.821, 22.374], [1.711, 6.71, 20.675], [1.949, 1.558, 18.862], [6.848, 6.248, 18.361], [1.583, 4.714, 18.105], [1.88, 4.926, 22.683], [3.749, 1.421, 17.33], [6.83, 1.829, 19.961], [6.378, 10.048, 13.842], [6.238, 0.08, 15.936], [2.966, 8.46, 18.938], [8.707, 5.138, 20.915], [4.363, 0.82, 15.501], [0.462, 3.043, 18.763], [10.142, 4.432, 13.662], [0.086, 6.23, 18.074], [3.011, 5.071, 20.974], [0.499, 3.283, 22.354], [10.22, 2.722, 16.915], [8.37, 8.438, 21.32], [9.883, 1.318, 22.642], [3.938, 8.285, 17.101], [8.103, 3.603, 15.675], [7.036, 4.24, 18.357], [7.367, 10.232, 21.318], [2.839, 4.553, 16.439], [9.904, 5.109, 22.695], [8.575, 6.884, 17.571], [5.384, 8.286, 20.536], [7.426, 6.732, 20.224], [2.926, 6.604, 16.34], [3.929, 6.662, 22.035], [4.295, 10.419, 21.221], [4.528, 1.37, 19.227], [0.158, 8.202, 18.251], [8.086, 2.444, 17.409], [6.107, 2.0, 16.942], [5.133, 9.998, 17.636], [0.675, 10.168, 22.248], [2.358, 2.454, 15.946], [6.468, 7.746, 14.511], [7.207, 8.778, 16.076], [7.462, 6.725, 11.842], [4.581, 8.35, 15.144], [0.508, 0.936, 15.867], [3.699, 2.136, 14.263], [3.05, 7.092, 14.052], [9.675, 4.784, 19.123], [9.482, 9.4, 12.946]]}, "structure_after_r2SCAN": {"cell_angstrom": [10.5, 10.5, 28.0], "elements": "O O Si Si Si O O O Si O O Si O O Si O Si O Si Si O O O O O Si O Si O O O O Si O Si Si O O Si O O O O Si O O O O O O Si O O Si O O O O O O Si O Si O Si Si O O O Si Si O O O O O O O Hf O O Hf O Hf O Hf Hf O Hf O Hf Hf O O Hf O O O Hf O O O O O O Hf O O Hf O O Hf O O Hf O Hf O Hf O Hf Hf Hf O Hf O Hf O O O Hf O O O O O O O O O Hf O O Hf O Sc O O O Gd Sc Gd O O", "tags": "1110001110011001101110100001111000000010001001111010111100111110101110002211112111212211122112112221222112211121111121111221221112121211221111121111111111", "positions_angstrom": [[4.874, 9.105, 10.752], [9.453, 0.446, 10.833], [1.11, 6.782, 11.206], [5.177, 0.056, 6.94], [10.236, 8.836, 7.326], [8.065, 0.122, 8.64], [4.595, 3.892, 15.063], [2.375, 4.673, 14.138], [6.573, 0.856, 12.702], [1.141, 4.42, 7.72], [4.697, 5.555, 5.76], [1.59, 1.261, 12.242], [8.155, 1.221, 12.931], [2.021, 5.082, 5.355], [1.091, 3.98, 6.154], [1.726, 2.866, 12.395], [10.075, 8.104, 13.795], [6.965, 6.523, 6.903], [8.975, 9.9, 9.723], [4.73, 5.284, 9.418], [1.275, 6.426, 9.558], [5.476, 10.496, 8.503], [8.083, 6.605, 9.316], [4.266, 1.364, 6.541], [8.49, 2.088, 6.911], [3.159, 6.142, 5.886], [2.283, 10.496, 5.57], [5.23, 0.07, 10.109], [0.205, 0.886, 13.076], [1.479, 0.738, 10.717], [4.466, 6.917, 9.495], [9.384, 10.019, 6.53], [2.674, 8.983, 6.084], [4.204, 9.258, 6.661], [2.622, 1.268, 6.554], [8.585, 3.684, 6.567], [8.774, 4.814, 7.747], [2.877, 6.382, 7.473], [2.539, 0.362, 9.552], [6.706, 0.15, 6.334], [2.934, 7.616, 5.202], [1.292, 8.655, 6.915], [2.631, 7.606, 11.341], [8.154, 0.487, 7.061], [1.854, 2.555, 5.975], [8.082, 8.816, 10.501], [3.235, 4.639, 9.354], [8.989, 6.913, 14.103], [5.578, 4.868, 10.735], [9.471, 7.399, 7.134], [1.234, 4.291, 13.043], [7.084, 4.106, 5.976], [10.355, 8.891, 15.183], [9.341, 0.266, 12.426], [6.334, 0.708, 11.092], [0.964, 7.557, 13.104], [10.009, 3.853, 5.721], [5.543, 4.683, 8.123], [2.767, 9.246, 9.34], [9.985, 7.092, 11.148], [8.434, 7.256, 10.734], [6.988, 4.391, 13.024], [3.676, 8.16, 10.188], [2.164, 1.002, 8.113], [6.263, 5.468, 12.083], [2.068, 5.464, 8.536], [2.716, 0.626, 13.172], [3.899, 1.005, 10.172], [5.751, 2.102, 13.345], [8.352, 6.4, 7.766], [6.032, 5.204, 6.65], [10.206, 9.215, 8.907], [9.422, 2.848, 20.731], [1.916, 9.709, 20.112], [9.582, 1.551, 18.774], [1.492, 5.339, 11.846], [2.581, 9.89, 16.591], [5.514, 6.894, 17.356], [3.359, 8.109, 20.56], [7.032, 5.549, 15.528], [8.243, 0.251, 16.399], [9.321, 5.208, 15.181], [10.001, 8.193, 22.375], [5.534, 3.093, 19.073], [1.947, 1.114, 22.037], [3.128, 1.073, 20.374], [9.014, 8.831, 17.001], [4.894, 5.013, 19.545], [6.52, 3.571, 14.813], [4.176, 2.891, 20.526], [8.733, 0.93, 20.526], [1.438, 9.466, 18.22], [0.558, 5.297, 16.155], [6.857, 4.265, 21.271], [6.017, 9.827, 19.427], [10.457, -0.236, 17.267], [9.813, 6.543, 20.489], [7.259, 7.256, 22.302], [5.984, 6.129, 21.35], [7.782, 8.786, 18.594], [9.927, 9.684, 20.235], [1.552, 3.065, 20.237], [2.028, 8.161, 22.19], [4.219, 3.15, 17.519], [5.182, 6.29, 12.986], [0.673, 6.435, 21.95], [1.77, 6.324, 20.252], [2.112, 1.19, 18.47], [7.118, 5.932, 17.745], [1.982, 4.474, 18.083], [1.939, 4.54, 22.26], [3.807, 1.134, 17.065], [7.079, 1.43, 19.241], [6.38, 10.032, 13.598], [6.37, -0.156, 15.62], [3.035, 8.086, 18.543], [8.766, 4.752, 20.491], [4.504, 0.697, 15.256], [0.669, 2.726, 18.371], [10.266, 4.32, 13.647], [0.451, 5.93, 18.03], [3.07, 4.685, 20.551], [0.559, 2.897, 21.931], [10.408, 2.342, 16.584], [8.429, 8.052, 20.897], [9.943, 0.932, 22.218], [4.103, 8.018, 16.785], [8.408, 3.458, 15.617], [7.206, 3.94, 18.119], [7.426, 9.846, 20.894], [2.924, 4.362, 16.19], [9.963, 4.723, 22.272], [8.956, 6.45, 17.086], [5.443, 7.9, 20.113], [7.5, 6.308, 19.744], [3.09, 6.397, 16.023], [3.989, 6.276, 21.612], [4.354, 10.033, 20.798], [4.688, 1.038, 18.892], [0.258, 7.906, 17.987], [8.316, 2.106, 17.204], [6.467, 1.93, 16.184], [5.307, 9.754, 17.302], [0.735, 9.782, 21.824], [2.484, 2.275, 15.745], [6.587, 7.293, 14.419], [7.386, 8.516, 15.733], [7.39, 6.637, 11.791], [4.733, 8.149, 14.859], [0.792, 0.592, 15.457], [3.808, 2.084, 14.074], [3.167, 6.858, 13.757], [9.891, 4.408, 18.752], [9.293, 9.22, 12.858]]}, "run_times": ["melt and quench of 2 cells with the learned potential PET-MAD, 64 runs (154 atoms): 2,725 to 5,747 s each on 4 vCPUs (AMD EPYC, Intel Xeon).", "r²SCAN relaxation in VASP, 128 runs (154 atoms): 889 to 4,118 s each on 16 vCPUs (AMD EPYC, Intel Xeon).", "HSE06 single point in VASP, 4 runs (154 atoms): 1,072 to 1,148 s each on 16 vCPUs (AMD EPYC, Intel Xeon)."]}